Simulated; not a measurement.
{"series": "Ions by the loss of Cl from GeCl2Iₙ, in the gas", "what_changes": "the number of I ligands, n", "about": "These values are gathered from the members' own records, and the series may have further members that aren't given here. A pair of members is compared in the methods that have both. The methods disagree on it if two put it in opposite orders, each by more than any stated margin, and it's otherwise too close to tell if one is within that margin. Signs are counted likewise. A percentage is null where the mean size is within the margin. Agreement between methods doesn't show that they're right.", "quantities": [{"quantity": "the threshold at 0 K of dissociative attachment, with the electron on what is lost, in eV", "methods_and_checks": ["A threshold is the least energy that an electron has to bring for the parts at rest, with no barrier or resonance calculated, and a negative one means that the step gives out energy. Single points in PySCF, in a triple-zeta basis with diffuse functions (quadruple zeta for CCSD(T)), on ωB97X-D3(BJ) structures, with a shared spin–orbit shift and, unless the value is vertical, zero-point energy. A member may never have been made. Each ion has the lowest form that any start reached. Other isomers weren't searched for, and may lie lower. Thresholds of attachment aren't checked against measurements."], "members": [{"member": "e⁻ + GeCl2 → GeCl + Cl⁻", "ωB97M-V": 0.48, "PBE0-D3(BJ)": 0.55, "r²SCAN-D4": 0.55, "B2GP-PLYP-D3(BJ)": 0.53, "CCSD(T)": 0.5}, {"member": "e⁻ + GeCl2I → GeClI + Cl⁻", "ωB97M-V": -1.52, "PBE0-D3(BJ)": -1.34, "r²SCAN-D4": -1.3, "B2GP-PLYP-D3(BJ)": -1.44, "CCSD(T)": -1.48}, {"member": "e⁻ + GeCl2I2 → GeClI2 + Cl⁻", "ωB97M-V": -0.01, "PBE0-D3(BJ)": -0.01, "r²SCAN-D4": -0.1, "B2GP-PLYP-D3(BJ)": 0.04, "CCSD(T)": 0.08}], "agreement": {"margin": 0.05, "all methods": {"on_each_member's_sign": {"agree": 2, "disagree": 1}, "on_each_pair's_order": {"agree": 3, "disagree": 0}}, "PBE0-D3(BJ) against ωB97M-V": {"on_each_member's_sign": {"agree": 2, "disagree": 0, "too_close_to_tell": 1}, "on_each_pair's_order": {"agree": 3, "disagree": 0}, "mean_difference": 0.0833, "mean_absolute_difference_as_percent_of_the_mean_size": 12.4, "mean_absolute_difference_in_changes_between_members_as_percent_of_their_mean_size": 9.0}, "r²SCAN-D4 against ωB97M-V": {"on_each_member's_sign": {"agree": 2, "disagree": 0, "too_close_to_tell": 1}, "on_each_pair's_order": {"agree": 3, "disagree": 0}, "mean_difference": 0.0667, "mean_absolute_difference_as_percent_of_the_mean_size": 18.9, "mean_absolute_difference_in_changes_between_members_as_percent_of_their_mean_size": 15.5}, "B2GP-PLYP-D3(BJ) against ωB97M-V": {"on_each_member's_sign": {"agree": 2, "disagree": 0, "too_close_to_tell": 1}, "on_each_pair's_order": {"agree": 3, "disagree": 0}, "mean_difference": 0.06, "mean_absolute_difference_as_percent_of_the_mean_size": 9.0, "mean_absolute_difference_in_changes_between_members_as_percent_of_their_mean_size": 1.5}, "CCSD(T) against ωB97M-V": {"on_each_member's_sign": {"agree": 2, "disagree": 0, "too_close_to_tell": 1}, "on_each_pair's_order": {"agree": 3, "disagree": 0}, "mean_difference": 0.05, "mean_absolute_difference_as_percent_of_the_mean_size": 7.5, "mean_absolute_difference_in_changes_between_members_as_percent_of_their_mean_size": 3.5}}}, {"quantity": "the threshold at 0 K of dissociative ionisation, in eV", "methods_and_checks": ["A threshold is the least energy that an electron has to bring for the parts at rest, with no barrier or resonance calculated, and a negative one means that the step gives out energy. Single points in PySCF, in a triple-zeta basis with diffuse functions (quadruple zeta for CCSD(T)), on ωB97X-D3(BJ) structures, with a shared spin–orbit shift and, unless the value is vertical, zero-point energy. A member may never have been made. Each ion has the lowest form that any start reached. Other isomers weren't searched for, and may lie lower. The check that follows covers only the members that are marked as within it. On 16 measured thresholds of dissociative ionisation (of halomethanes, three hydrides and three carbonyls), ωB97M-V is off by a mean of 0.25 eV (2.1%), which passes the limit of 3% that was set beforehand, as do its trends."], "members": [{"member": "e⁻ + GeCl2 → GeCl⁺ + Cl + 2 e⁻", "ωB97M-V": 11.38, "PBE0-D3(BJ)": 11.49, "r²SCAN-D4": 11.6, "B2GP-PLYP-D3(BJ)": 11.38, "CCSD(T)": 11.4}, {"member": "e⁻ + GeCl2I → GeClI⁺ + Cl + 2 e⁻", "ωB97M-V": 11.5, "PBE0-D3(BJ)": 11.52, "r²SCAN-D4": 11.57, "B2GP-PLYP-D3(BJ)": 11.44, "CCSD(T)": 11.48}, {"member": "e⁻ + GeCl2I2 → GeClI2⁺ + Cl + 2 e⁻", "ωB97M-V": 11.46, "PBE0-D3(BJ)": 11.39, "r²SCAN-D4": 11.4, "B2GP-PLYP-D3(BJ)": 11.33, "CCSD(T)": 11.39}], "agreement": {"margin": 0.05, "all methods": {"on_each_member's_sign": {"agree": 3, "disagree": 0}, "on_each_pair's_order": {"agree": 0, "disagree": 1, "too_close_to_tell": 2}}, "PBE0-D3(BJ) against ωB97M-V": {"on_each_member's_sign": {"agree": 3, "disagree": 0}, "on_each_pair's_order": {"agree": 0, "disagree": 1, "too_close_to_tell": 2}, "mean_difference": 0.02, "mean_absolute_difference_as_percent_of_the_mean_size": 0.6, "mean_absolute_difference_in_changes_between_members_as_percent_of_their_mean_size": 150.0}, "r²SCAN-D4 against ωB97M-V": {"on_each_member's_sign": {"agree": 3, "disagree": 0}, "on_each_pair's_order": {"agree": 0, "disagree": 1, "too_close_to_tell": 2}, "mean_difference": 0.0767, "mean_absolute_difference_as_percent_of_the_mean_size": 1.0, "mean_absolute_difference_in_changes_between_members_as_percent_of_their_mean_size": 233.3}, "B2GP-PLYP-D3(BJ) against ωB97M-V": {"on_each_member's_sign": {"agree": 3, "disagree": 0}, "on_each_pair's_order": {"agree": 1, "disagree": 0, "too_close_to_tell": 2}, "mean_difference": -0.0633, "mean_absolute_difference_as_percent_of_the_mean_size": 0.6, "mean_absolute_difference_in_changes_between_members_as_percent_of_their_mean_size": 108.3}, "CCSD(T) against ωB97M-V": {"on_each_member's_sign": {"agree": 3, "disagree": 0}, "on_each_pair's_order": {"agree": 1, "disagree": 0, "too_close_to_tell": 2}, "mean_difference": -0.0233, "mean_absolute_difference_as_percent_of_the_mean_size": 0.3, "mean_absolute_difference_in_changes_between_members_as_percent_of_their_mean_size": 75.0}}}, {"quantity": "the threshold at 0 K of dissociative attachment, with the electron on what remains, in eV", "methods_and_checks": ["A threshold is the least energy that an electron has to bring for the parts at rest, with no barrier or resonance calculated, and a negative one means that the step gives out energy. Single points in PySCF, in a triple-zeta basis with diffuse functions (quadruple zeta for CCSD(T)), on ωB97X-D3(BJ) structures, with a shared spin–orbit shift and, unless the value is vertical, zero-point energy. A member may never have been made. Each ion has the lowest form that any start reached. Other isomers weren't searched for, and may lie lower. Thresholds of attachment aren't checked against measurements."], "members": [{"member": "e⁻ + GeCl2 → GeCl⁻ + Cl", "ωB97M-V": 2.85, "PBE0-D3(BJ)": 2.74, "r²SCAN-D4": 2.72, "B2GP-PLYP-D3(BJ)": 2.8, "CCSD(T)": 2.73}, {"member": "e⁻ + GeCl2I → GeClI⁻ + Cl", "ωB97M-V": 0.38, "PBE0-D3(BJ)": 0.47, "r²SCAN-D4": 0.52, "B2GP-PLYP-D3(BJ)": 0.43, "CCSD(T)": 0.36}, {"member": "e⁻ + GeCl2I2 → GeClI2⁻ + Cl", "ωB97M-V": -0.25, "PBE0-D3(BJ)": -0.18, "r²SCAN-D4": -0.19, "B2GP-PLYP-D3(BJ)": -0.18, "CCSD(T)": -0.19}], "agreement": {"margin": 0.05, "all methods": {"on_each_member's_sign": {"agree": 3, "disagree": 0}, "on_each_pair's_order": {"agree": 3, "disagree": 0}}, "PBE0-D3(BJ) against ωB97M-V": {"on_each_member's_sign": {"agree": 3, "disagree": 0}, "on_each_pair's_order": {"agree": 3, "disagree": 0}, "mean_difference": 0.0167, "mean_absolute_difference_as_percent_of_the_mean_size": 7.8, "mean_absolute_difference_in_changes_between_members_as_percent_of_their_mean_size": 6.5}, "r²SCAN-D4 against ωB97M-V": {"on_each_member's_sign": {"agree": 3, "disagree": 0}, "on_each_pair's_order": {"agree": 3, "disagree": 0}, "mean_difference": 0.0233, "mean_absolute_difference_as_percent_of_the_mean_size": 9.5, "mean_absolute_difference_in_changes_between_members_as_percent_of_their_mean_size": 8.7}, "B2GP-PLYP-D3(BJ) against ωB97M-V": {"on_each_member's_sign": {"agree": 3, "disagree": 0}, "on_each_pair's_order": {"agree": 3, "disagree": 0}, "mean_difference": 0.0233, "mean_absolute_difference_as_percent_of_the_mean_size": 4.9, "mean_absolute_difference_in_changes_between_members_as_percent_of_their_mean_size": 3.9}, "CCSD(T) against ωB97M-V": {"on_each_member's_sign": {"agree": 3, "disagree": 0}, "on_each_pair's_order": {"agree": 3, "disagree": 0}, "mean_difference": -0.0267, "mean_absolute_difference_as_percent_of_the_mean_size": 5.7, "mean_absolute_difference_in_changes_between_members_as_percent_of_their_mean_size": 5.8}}}]}